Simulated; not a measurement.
{"formula": "ScNiAu2", "space_group": "I-4m2", "property": "orbital make-up of the electronic states", "method": {"name": "r²SCAN, with Löwdin's projections of the states", "program": "our DFT code", "known_error": "In our tests on 61 crystals, our DFT code and VASP agreed within 0.05 eV on a centre and 1 point on a share nine times in ten, but another choice of orbitals often changes a share by 10 to 60% of itself, and typically moves a centre by 0.1 eV, or by 0.3 for an early metal's d and 0.7 for a metal's p."}, "notes": ["Our DFT code projects the states on free atoms' orbitals, made orthogonal by Löwdin's method, and our own script averages over energy, so counts and shares are approximate.", "A shell's centre is the mean energy of the middle 80% of its filled states, over all its element's atoms, and its marks are the means around their 10% and 90% points. Its count includes its share of the bonds, so a formally empty shell has one too.", "Energies are from the Fermi level, and states are counted down to −12 eV, or −17 for Sc 3d. A shell may have gaps between its marks, so its centre is a mean and needn't be a level. Weight in a distant band can pull a mark far out, and the centre too.", "Densities of states are of both spins, and are converged to about 5%, except beside narrow peaks and in dips. Those at the Fermi level are averaged over about 0.1 eV, so beside a steep edge they take in its tail.", "The rest of the states lies in shells that aren't named, such as most elements' outer s, or in no orbital, as between the atoms. Most metals' empty p shells aren't projected on, so their neighbours' counts and shares take in part of that weight.", "The d shell of Sc is wide enough to take in part of the neighbours' states, so its weight in the filled states and at the Fermi level can be too high.", "These states are calculated without spin–orbit coupling, which would split Au 5d."], "values": {"filled_shells": {"Sc 3d": {"electrons_per_atom": 2.0, "centre_eV": -2.89, "lower_mark_eV": -6.5, "upper_mark_eV": -0.5}, "Ni 3d": {"electrons_per_atom": 9.0, "centre_eV": -1.43, "lower_mark_eV": -2.7, "upper_mark_eV": -1.0}, "Au 5d": {"electrons_per_atom": 9.6, "centre_eV": -5.28, "lower_mark_eV": -6.6, "upper_mark_eV": -3.5}}, "states_at_the_fermi_level_per_eV_per_atom": 0.32, "mean_states_per_eV_per_atom_in_ranges_from_the_fermi_level": {"−1.5 to 0 eV": 1.3, "−0.3 to 0 eV": 0.33, "0 to 0.3 eV": 0.34, "0 to 1.5 eV": 0.5}, "shares_at_the_fermi_level_percent": {"Sc 3d": 34, "Ni 3d": 22, "Au 5d": 7, "the rest": 37}, "states_at_the_fermi_level_per_eV_per_atom_of_its_element": {"Sc 3d": 0.43, "Ni 3d": 0.28, "Au 5d": 0.045}}, "structure": {"cell": {"a": 3.942, "c": 8.232}, "sites": [["Sc", "2a", 0, 0, 0], ["Ni", "2c", 0, 0.5, 0.25], ["Au", "2b", 0, 0, 0.5], ["Au", "2d", 0, 0.5, 0.75]], "relaxed_in": "r²SCAN", "starting_structure": "a calculated one from the Alexandria database"}, "ground_state": {"method": "r²SCAN", "program": "our DFT code", "energy_above_hull_meV_per_atom": 113, "magnetic_order": "none"}, "notes_on_the_results": {"notes": ["Within 1.5 eV of the Fermi level the density of states, per eV and atom and averaged over about 0.1 eV, is highest (4.13) at −1.25 eV. It stays above half of that from −1.48 to −1.07 eV. Within 1.5 eV of the Fermi level it is lowest (0.32) at the Fermi level."]}, "run_times": {"this_property": ["Our DFT code, r²SCAN single point with density of states (4 atoms, 10×10×10 k-mesh, 19×19×19 k-mesh for the density of states): 85 s on 4 vCPUs (Intel Xeon)."]}}